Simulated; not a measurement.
{"material": "amorphous Ga₉₅In₅ oxide", "nominal_atomic_percent": {"Ga": 38.0, "In": 2.0, "O": 60.0}, "how_its_cells_were_made": "The learned potential PET-MAD-S 1.6 cooled 6 melts of about 100 atoms (starting temperature 2800 to 3300 K) at 61 to 72 K/ps, with its pressure corrected to DFT's, to 45% of their starting temperature, and then to 300 K in a few ps. VASP, in r²SCAN+rVV10 without spin, then relaxed each glass's atoms and volume at 0 K. Springs kept the hot anions from pairing. So fast a quench leaves more disorder than a real glass has, and the composition may really crystallise or unmix.", "cell": "Number 2 of 6. One cell's values scatter about the glass's.", "atoms_in_the_cell": {"Ga": 38, "In": 2, "O": 60}, "structure": {"method": "A learned potential's quench, last relaxed in r²SCAN+rVV10 by our DFT code.", "cubic_cell_side_angstrom": 10.409, "positions_angstrom": {"Ga": [[2.38, 3.7, 1.66], [7.88, 4.0, 2.51], [9.95, 1.92, 0.95], [4.22, 0.62, 6.47], [1.76, 7.57, 3.99], [10.15, 8.59, 8.47], [6.85, 7.48, 2.76], [2.27, 4.5, 4.7], [9.05, 10.06, 2.46], [7.06, 9.04, 7.63], [6.99, 10.01, 4.88], [10.26, 4.77, 0.14], [9.59, 7.08, 2.19], [3.64, 6.93, 1.89], [4.93, 5.1, 4.07], [1.65, 6.73, 7.01], [7.66, 4.34, 8.79], [1.12, 10.12, 6.0], [9.67, 5.02, 4.6], [0.43, 3.96, 7.57], [1.57, 1.35, 3.45], [9.89, 1.35, 7.99], [7.08, 5.97, 6.6], [2.27, 1.93, 9.4], [5.35, 2.14, 4.28], [5.5, 9.25, 0.45], [5.44, 4.91, 0.97], [2.88, 9.21, 8.68], [2.84, 5.04, 9.43], [9.22, 1.84, 4.94], [7.63, 0.98, 9.94], [7.94, 7.0, 9.91], [9.34, 7.91, 5.3], [5.49, 2.03, 1.25], [5.06, 6.78, 9.0], [4.22, 9.89, 3.27], [6.9, 2.0, 7.25], [4.53, 3.82, 7.31]], "In": [[4.51, 7.82, 5.92], [1.59, 9.48, 1.07]], "O": [[1.95, 7.61, 2.14], [6.67, 1.44, 5.4], [9.63, 3.95, 8.99], [3.06, 7.8, 7.45], [8.55, 6.17, 5.46], [7.97, 8.9, 6.03], [0.2, 6.26, 3.57], [3.91, 3.98, 5.48], [8.9, 3.44, 4.02], [10.29, 10.09, 7.36], [0.67, 1.27, 5.08], [1.64, 5.01, 0.53], [8.39, 8.55, 8.99], [0.58, 4.28, 5.73], [1.44, 5.37, 8.22], [3.86, 1.08, 4.74], [2.63, 0.21, 2.55], [5.73, 6.3, 5.2], [2.74, 0.23, 9.9], [5.41, 6.22, 2.4], [7.35, 0.35, 8.15], [5.48, 9.65, 6.41], [9.57, 1.05, 9.73], [1.1, 2.27, 7.93], [1.41, 2.43, 0.57], [5.39, 1.04, 2.76], [5.8, 0.62, 0.07], [4.98, 2.01, 7.36], [2.63, 10.35, 7.09], [3.25, 5.3, 3.14], [8.87, 2.26, 6.73], [6.5, 4.2, 7.12], [8.01, 5.85, 2.6], [6.07, 3.72, 3.71], [6.14, 7.38, 7.55], [10.04, 8.82, 1.49], [8.17, 0.93, 1.35], [4.66, 8.59, 9.34], [3.34, 8.6, 4.39], [8.54, 0.35, 4.11], [6.45, 5.66, 9.94], [3.37, 3.33, 8.93], [0.56, 8.81, 4.78], [4.18, 3.42, 1.2], [6.69, 3.49, 1.17], [0.14, 0.87, 2.34], [6.94, 8.08, 0.88], [7.17, 2.63, 9.08], [1.28, 8.51, 9.48], [10.41, 7.49, 6.98], [4.25, 8.75, 1.68], [2.27, 6.32, 5.33], [5.98, 8.97, 3.73], [1.83, 3.19, 3.35], [9.44, 3.66, 1.38], [9.47, 6.42, 0.39], [3.99, 6.09, 0.19], [8.22, 5.98, 8.21], [4.15, 5.51, 8.05], [8.53, 8.22, 3.4]]}}, "density": {"method": "The volume that VASP's r²SCAN+rVV10 gave after the learned potential's quench.", "known_error": "It was 4% from the measured density (root mean square) in 45 oxide glasses and dense films.", "g_per_cm3": 5.65}, "thermal_conductivity": {"method": "Calculated by the harmonic theory of Allen and Feldman, in r²SCAN+rVV10 without spin, by our plane-wave PAW DFT code. That relaxed the cell's atoms again at its volume, to 0.003 eV/Å, and found its force constants by perturbation theory, at 500 eV and Γ. They were interpolated to 4×4×4 wavevectors, with the long-ranged forces of the Born charges. A mode's diffusivity sums its couplings to the others by the heat flux, and we gave that sum's delta function a Gaussian's standard deviation of 1.1 meV, which is four spacings of the lower half of the modes. The modes have Bose–Einstein statistics, and the structure is frozen at every temperature. Anharmonicity, the long free paths of sound waves, any electrons' heat and a film's interfaces are left out.", "known_error": "It usually reads low, and it failed its check on films. For about 55 bulk oxide glasses at room temperature, it gave a median 0.8 of the measured value, and 0.65 to 1.1 for eight in ten. About a quarter of those were measured as diffusivities, which we multiplied by our own heat capacities. For 19 oxide and nitride films the median was 0.8 too, but that range was 0.5 to 1.6, and it predicted the changes between one laboratory's films no better than assuming none. In–Zn and In–Ga–Zn oxides read 0.45 to 0.75, and no oxide of Hf or Zr could be checked. Other temperatures are nearly unchecked, and the cold values can be much lower still, as Si₃N₄'s was at 100 K.", "at_300_k_w_per_m_k": 0.952, "along_x_y_and_z_at_300_k_w_per_m_k": [0.932, 1.01, 0.919], "by_temperature_w_per_m_k": {"100 K": 0.505, "150 K": 0.685, "200 K": 0.807, "250 K": 0.892, "300 K": 0.952, "400 K": 1.03, "500 K": 1.07, "600 K": 1.09}}, "dielectric_response": {"method": "Perturbation theory in r²SCAN+rVV10 by our DFT code, on a shifted 2×2×2 mesh, with the ions' part from the harmonic modes at Γ. One soft mode can dominate that part in a cell.", "known_error": "These weren't themselves checked against measurements. In 356 oxide cells both constants were a median 2% above those of a method in VASP, whose static constant erred by about 25% against measured oxides. That one was 1.6 to 1.8 times too high for five of nine films with much La or Zr, and only 0.4 to 0.6 of the four highest measured constants, those of Nb₂O₅, SrTa₂O₆, LaLuO₃ and a bismuth borate.", "electronic_dielectric_constant": 3.8, "static_dielectric_constant": 13.1, "mean_born_charges_e": {"Ga": 3.01, "In": 3.34, "O": -2.02}}, "run_times": ["r²SCAN+rVV10 relaxation, perturbation theory with a field and Allen–Feldman sums in our DFT code (100 atoms): 503 s on 16 vCPUs (AMD EPYC)."]}